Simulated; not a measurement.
{"material": "amorphous Ge₂₆S₇₄", "nominal_atomic_percent": {"Ge": 26.0, "S": 74.0}, "how_its_cells_were_made": "A learned potential (a NEP) cooled 6 melts of about 100 atoms (starting temperature 1200 K) at 0.7 K/ps, under 0.3 GPa, and another, PET-MAD, annealed them. VASP, in r²SCAN+rVV10 without spin, then relaxed each glass's atoms and volume at 0 K. The melts were cooled under a load, which was chosen to bring six trial glasses near their measured densities. So fast a quench leaves more disorder than a real glass has, and the composition may really crystallise or unmix.", "cells": 6, "density": {"method": "The volume that VASP's r²SCAN+rVV10 gave after the learned potential's quench.", "known_error": "It was about 4% under the measured density in 32 chalcogenide glasses and films.", "g_per_cm3": 2.5}, "thermal_conductivity": {"method": "Calculated by the harmonic theory of Allen and Feldman, in r²SCAN+rVV10 without spin, by our plane-wave PAW DFT code. That relaxed each cell's atoms again at its volume, to 0.003 eV/Å, and found its force constants by perturbation theory, at 300 eV and Γ. They were interpolated to 4×4×4 wavevectors, with the long-ranged forces of the Born charges. A mode's diffusivity sums its couplings to the others by the heat flux, and we gave that sum's delta function a Gaussian's standard deviation of 0.62 to 0.65 meV, which is four spacings of the lower half of the modes. The modes have Bose–Einstein statistics, and the structure is frozen at every temperature. Anharmonicity, the long free paths of sound waves, any electrons' heat and a film's interfaces are left out.", "known_error": "It usually reads low, and it failed its check on changes. For about 35 chalcogenide glasses and films at room temperature, it gave a median of about 0.75 of the measured value, and 0.6 to 1.15 for eight in ten. Most bulk selenides read about 0.7, as did Ge₂Sb₂Te₅, the best-measured film, while one laboratory's films and two Te-rich glasses mostly read high. It followed the changes among bulk Ge–Ga–Se glasses, but among like tellurides it did worse than assuming none. Other temperatures are unchecked, and many such glasses soften or crystallise below 600 K.", "numerical_tests": "In tests on about ten chalcogenide cells, another k-point moved the value at 300 K by up to 4%, and the recommended 500 eV by about 1% at most. Leaving out the Born charges' forces lowered it by 2 to 6%. VASP's force constants, with our own sum, gave 7% more in one cell. Twice the atoms moved GeSe₂'s by −1 ± 3%.", "cautions": ["Some of these results are doubtful; see the notes after them."], "at_300_k_w_per_m_k": 0.184, "its_standard_error_over_the_cells": 0.002, "by_cell_at_300_k_w_per_m_k": {"1": 0.175, "2": 0.18, "3": 0.188, "4": 0.189, "5": 0.183, "6": 0.186}, "thermal_diffusivity_at_300_k_mm2_per_s": 0.144, "by_temperature_w_per_m_k": {"100 K": 0.147, "150 K": 0.165, "200 K": 0.175, "250 K": 0.18, "300 K": 0.184, "400 K": 0.188, "500 K": 0.19, "600 K": 0.191}, "notes_on_the_results": {"cautions": ["In cells 5 and 6, some interpolated modes away from Γ are imaginary, and are left out."]}}, "minimum_thermal_conductivity": {"method": "Cahill and Pohl's formula, for comparison, with the speeds of sound from Voigt's averages of VASP's r²SCAN+rVV10 elastic constants. For those a learned potential proposed how the ions follow a strain.", "known_error": "It reads high. For about 35 chalcogenides, the value at 300 K was a median 1.3 times the measured one, and 1.1 to 2.1 for eight in ten. Such cells' Young's moduli average about 14% under the measured ones, so the speeds are probably a little low.", "longitudinal_and_transverse_speeds_km_per_s": [2.44, 1.32], "at_300_k_w_per_m_k": 0.3, "at_high_temperature_w_per_m_k": 0.3}, "thermodynamics": {"method": "Our harmonic sums over the same r²SCAN+rVV10 modes of our DFT code, at constant volume.", "known_error": "They weren't checked against measurements. They leave out anharmonicity, expansion, the glass transition and the configurational entropy.", "heat_capacity_j_per_g_k": {"100 K": 0.291, "150 K": 0.385, "200 K": 0.447, "250 K": 0.487, "300 K": 0.512, "400 K": 0.541, "500 K": 0.556, "600 K": 0.565}, "vibrational_entropy_at_300_k_j_per_k_and_mole_of_atoms": 30.8, "zero_point_energy_mev_per_atom": 43.5}, "vibrations": {"method": "Our sums over the same harmonic r²SCAN+rVV10 modes and Allen–Feldman diffusivities of our DFT code, with the cells pooled. A participation ratio is 1 where all atoms share a mode's energy equally.", "known_error": "They weren't checked against measurements. In four cells of various glasses, VASP's wavenumbers agreed within about 5 cm⁻¹ (root mean square). So small a cell describes the lowest band poorly, and overstates a localised mode's participation ratio.", "columns": ["per cent of the modes", "their mean diffusivity in mm²/s", "per cent of the conductivity at 300 K", "their mean participation ratio at Γ", "per cent of the infrared intensity at Γ, by the Born charges of every cell"], "by_wavenumber_per_cm": {"0 to 50": [9.2, 0.421, 30.7, 0.49, 0.1], "50 to 100": [14.3, 0.254, 28.6, 0.46, 0.7], "100 to 150": [15.8, 0.153, 18.7, 0.41, 3.5], "150 to 200": [12.3, 0.101, 9.3, 0.31, 5.7], "200 to 250": [5.8, 0.033, 1.4, 0.15, 1.7], "250 to 300": [0.8, 0.006, 0.0, 0.05, 0.8], "300 to 350": [8.7, 0.029, 1.6, 0.12, 21.2], "350 to 400": [15.6, 0.07, 6.7, 0.22, 48.9], "400 to 450": [12.0, 0.043, 3.0, 0.17, 16.1], "450 to 500": [4.7, 0.002, 0.0, 0.03, 1.3], "500 to 550": [0.7, 0.0, 0.0, 0.02, 0.1]}}, "dielectric_response": {"method": "Perturbation theory in r²SCAN+rVV10 by our DFT code, on one shifted k-point, with the ions' part from the harmonic modes at Γ. One soft mode can dominate that part in a cell, so these are medians over every cell.", "known_error": "These weren't checked against measurements, and defect levels in a quenched cell's gap can inflate them. In 99 chalcogenide cells the electronic constant was a median 6% above that of a method in VASP, and the static one 9%.", "electronic_dielectric_constant": 4.31, "static_dielectric_constant": 5.59, "mean_born_charges_e": {"Ge": 2.42, "S": -0.85}}, "run_times": ["r²SCAN+rVV10 relaxation, perturbation theory with a field and Allen–Feldman sums in our DFT code, 6 runs (100 atoms): 559 to 718 s each on 16 vCPUs (AMD EPYC)."]}